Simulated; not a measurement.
{"formula": "Li2GeF6", "space_group": "P321", "property": "Bader charges", "method": {"name": "r²SCAN, with Bader's analysis of the density", "program": "our DFT code", "known_error": "In our tests on over 100 crystals, our DFT code's and VASP's mean charges of an element differed by 0.01 e in the median, and by about 0.3 e at most, in perchlorates, where our DFT code's match a calculation with all the electrons."}, "notes": ["A Bader charge is not an oxidation state: in a salt it's usually smaller, and in an alloy it also counts how the atoms share the space.", "Our own script averages the atoms' charges, and gives any maximum of the density on a bond between two like atoms of a non-metal or metalloid to those atoms.", "The remaining notes are on the crystal's structure and ground state.", "The gap of a halide in r²SCAN is typically 25 to 35% too narrow, by our tests."], "structure": {"cell": {"a": 8.371, "c": 4.566}, "sites": [["Li", "3e", 0.3664, 0, 0], ["Li", "3f", 0.7012, 0, 0.5], ["Ge", "1a", 0, 0, 0], ["Ge", "2d", "1/3", "2/3", 0.4908], ["F", "6g", 0.0968, 0.2053, 0.2216], ["F", "6g", 0.1288, 0.5788, 0.2676], ["F", "6g", 0.2235, 0.4611, 0.7132]], "relaxed_in": "r²SCAN", "starting_structure": "a measured one from the Crystallography Open Database"}, "values": {"mean_charges_e": {"Li": 0.93, "Ge": 2.8, "F": -0.78}, "mean_basin_volumes_Å3": {"Li": 3.0, "Ge": 5.4, "F": 13.5}}, "ground_state": {"method": "r²SCAN", "program": "our DFT code", "energy_above_hull_meV_per_atom": 0, "magnetic_order": "none"}, "run_times": {"this_property": ["Our DFT code, r²SCAN single point with Bader charges (27 atoms, 180 k-points): 12 s on 16 vCPUs (AMD EPYC)."]}}